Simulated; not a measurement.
{"formula": "K2PtSeS", "space_group": "Imm2", "property": "band gap", "method": {"name": "HSE06, without phonons or spin–orbit coupling, but for the values that name the coupling", "program": "dft", "known_error": "In our tests on nine compounds of Pd, Pt or Ir without moments, none an oxide, fluoride or chloride, HSE06 missed the measured gap by 0.3 eV on average, either way."}, "notes": ["HSE06's band edges were sought on its k-mesh, at points where the ground state's bands lie at or near their edges, and where its own levels pointed to a narrower gap. So a place that symmetry doesn't fix is usually taken from those bands, and is only rough.", "The change that spin–orbit coupling makes to the gap is from HSE06 made self-consistent with it.", "Coordinates of k are in the reciprocal axes of the conventional cell."], "structure": {"cell": {"a": 3.672, "b": 9.467, "c": 7.191}, "sites": [["K", "4d", 0, 0.1956, 0], ["Pt", "2a", 0, 0, 0.4785], ["Se", "2b", 0, 0.5, 0.2096], ["S", "2b", 0, 0.5, 0.7681]], "relaxed_in": "r²SCAN+rVV10", "starting_structure": "a calculated one from the Open Quantum Materials Database"}, "values": {"band_gap_eV": 2.21, "gap_type": "indirect", "valence_top_at": "zone-boundary point k = (0, 1, 0)", "conduction_bottom_at": "near k = (0.26, 0, 0.5)", "least_direct_gap_eV": 2.85, "least_direct_gap_at": "near k = (0.22, 0, 0.5)", "band_gap_with_spin_orbit_eV": 2.15, "least_direct_gap_with_spin_orbit_eV": 2.69}, "ground_state": {"method": "r²SCAN+rVV10", "program": "dft", "energy_above_hull_meV_per_atom": 6, "band_gap_eV": 1.35, "band_gap_with_spin_orbit_eV": 1.28, "magnetic_order": "none"}, "run_times": {"this_property": ["HSE06 single point with band energies, 2 runs (5 atoms): 6 s (45 k-points, bands at 3 k-points) and 22 s (135 k-points, bands at 10 k-points) on 16 vCPUs.", "HSE06+SOC single point with band energies (5 atoms, 45 k-points, bands at 3 k-points): 75 s on 16 vCPUs (Intel Xeon).", "Together these used 27 vCPU-minutes."]}}